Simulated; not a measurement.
{"formula": "Lu(ClO4)3·3H2O", "space_group": "P-1", "property": "effective masses", "method": {"name": "r²SCAN+rVV10 without spin–orbit coupling or phonons, as the bare bands' conductivity masses, averaged over each edge's carriers at 300 K", "program": "The DFT code and BoltzTraP2 26.3.1", "known_error": "We have no test on bands as narrow as its holes', whose masses depend strongly on the functional, and whose real carriers often hop as small polarons, while in our tests the electrons' masses of 12 semiconductors were 8% off HSE06's."}, "notes": ["A carrier's mass is the harmonic mean over directions.", "The distance to the next band is the least at one k-point, among the states within 0.1 eV of the edge.", "A density-of-states mass gives the effective density of states at 300 K, and can lie under the conductivity mass where a band isn't parabolic.", "r²SCAN puts lutetium's filled 4f level too high, so it may form the valence top here or mix into it, where a real crystal's doesn't.", "Values are capped at 50 mₑ. A heavier mass is only rough, and the interpolation's noise can make it far too light.", "Coordinates of k are in the reciprocal axes of the conventional cell.", "The remaining notes are on the crystal's structure and ground state.", "The gap in r²SCAN+rVV10 is typically 20 to 30% too narrow, by our tests."], "values": {"electron_mass_mₑ": 0.65, "electron_masses_by_direction_mₑ": {"at 16° from [11−1]": 0.58, "at 22° from [1−10]": 0.64, "at 14° from [101]": 0.76}, "electron_density_of_states_mass_mₑ": 0.63, "effective_density_of_conduction_states_at_300_K_per_cm3": 1.3e+19, "conduction_bottom_at": "Γ", "distance_to_the_next_conduction_band_eV": 0.27, "hole_mass_mₑ": "over 50", "hole_masses_by_direction_mₑ": {"at 13° from c": 43, "at 10° from [1−10]": "over 50", "at 18° from [11−1]": "over 50"}, "hole_density_of_states_mass_mₑ": 18, "effective_density_of_valence_states_at_300_K_per_cm3": 2e+21, "valence_top_at": "zone-boundary point k = (0, 0.5, 0)", "distance_to_the_next_valence_band_eV": 0.0}, "structure": {"cell": {"a": 7.348, "b": 8.25, "c": 10.312, "alpha": 80.01, "beta": 79.74, "gamma": 64.03}, "sites": [["Lu", "2i", 0.2025, 0.4955, 0.2443], ["H", "2i", 0.0575, 0.7767, 0.0199], ["H", "2i", 0.1319, 0.2401, 0.8935], ["H", "2i", 0.1179, 0.6918, 0.4787], ["H", "2i", 0.2358, 0.768, 0.3624], ["H", "2i", 0.3897, 0.7901, 0.8036], ["H", "2i", 0.4241, 0.7672, 0.6517], ["Cl", "2i", 0.0467, 0.1451, 0.2589], ["Cl", "2i", 0.277, 0.2742, 0.5724], ["Cl", "2i", 0.4947, 0.2779, 0.9461], ["O", "2i", 0.0142, 0.7213, 0.1034], ["O", "2i", 0.0287, 0.9069, 0.8389], ["O", "2i", 0.0933, 0.3, 0.1946], ["O", "2i", 0.1082, 0.7976, 0.6304], ["O", "2i", 0.1482, 0.404, 0.6679], ["O", "2i", 0.1733, 0.3315, 0.4512], ["O", "2i", 0.1828, 0.6761, 0.3882], ["O", "2i", 0.2312, 0.0016, 0.301], ["O", "2i", 0.2952, 0.0973, 0.6236], ["O", "2i", 0.3464, 0.4259, 0.0212], ["O", "2i", 0.3408, 0.8387, 0.9775], ["O", "2i", 0.3973, 0.1791, 0.9093], ["O", "2i", 0.4255, 0.6407, 0.1738], ["O", "2i", 0.4685, 0.2863, 0.5417], ["O", "2i", 0.488, 0.7259, 0.7329]], "relaxed_in": "r²SCAN+rVV10", "starting_structure": "a calculated one from the Materials Project"}, "ground_state": {"method": "r²SCAN+rVV10", "program": "dft", "energy_above_hull_meV_per_atom": 58, "magnetic_order": "none"}, "notes_on_the_results": {"notes": ["Holes, whose edge lies at the zone-boundary point k = (0, 0.5, 0): 43.0 mₑ at 13° from c, 68 at 10° from [1−10] and 220 at 18° from [11−1], with a harmonic mean of 70. Their density-of-states mass, with all bands and valleys, is 18.2 mₑ. At the edge's own wavevector, the next band lies 0.08 eV lower. Among the states within 0.1 eV of the edge, that vertical distance falls to zero."]}, "run_times": {"this_property": ["r²SCAN+rVV10 single point with band energies, 5 runs (50 atoms, 18 k-points): from 23 s (bands at 62 k-points) to 1.9 min (bands at 320 k-points) on 16 vCPUs (AMD EPYC), summing to 4.7 min.", "BoltzTraP2, band interpolation and Boltzmann transport (50 atoms, 16 bands, 421 irreducible k-points): 8 s on 4 vCPUs (AMD EPYC).", "Together these used 75 vCPU-minutes."]}}